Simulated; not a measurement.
{"formula": "Sc2Zr3Al3", "space_group": "Pm", "property": "relaxed structure and formation energy", "method": {"name": "r²SCAN", "program": "dft", "known_error": "On alloys and other crystals with few anions or none in our tests, it missed measured formation enthalpies by 0.05 eV per atom and volumes by 1.5% on average. Its competing phases and elements may have used any of our builds. Put on one zero, their energies agreed within 0.13 meV per atom in nine of ten, but about one magnetic run in fifty ended in another state."}, "notes": ["The hull is built from a list of measured and predicted phases of these elements, in the same method. Most of those were relaxed by a learned potential and then loosely by DFT, which in a few left the potential's cell as it was.", "In our tests the cohesive energies of 22 transition metals missed by 0.4 eV per atom on average, and a compound carries its elements' errors in proportion.", "The states at the Fermi level are averaged over about 0.1 eV.", "A label such as Sc1 counts that element's sites, in the structure's order.", "The formation energy is relative to hcp Sc (ferromagnetic in r²SCAN, unlike the real metal; the moments lower that metal by about 40 meV per Sc atom), ω-Zr (lower in r²SCAN than its usual form) and fcc Al.", "Our list of phases has no other structure of this formula, so none was compared.", "r²SCAN can give a metal moments that are too large, or that the real one lacks, and can choose the wrong order."], "structure": {"cell": {"a": 5.946, "b": 4.886, "c": 6.021, "beta": 110.35}, "sites": [["Sc", "1a", 0, 0, 0], ["Sc", "1b", 0.2492, 0.5, 0.7594], ["Zr", "1a", 0.4792, 0, 0.4928], ["Zr", "1a", 0.9619, 0, 0.4821], ["Zr", "1b", 0.6924, 0.5, 0.2438], ["Al", "1a", 0.5002, 0, -0.0017], ["Al", "1b", 0.1863, 0.5, 0.2591], ["Al", "1b", 0.7559, 0.5, 0.747]], "relaxed_in": "r²SCAN", "before_relaxation": {"source": "a calculated one from the Open Quantum Materials Database", "space_group": "Pm", "cell": {"a": 5.952, "b": 4.902, "c": 6.003, "beta": 110.97}, "sites": [["Sc", "1a", 0, 0, 0], ["Sc", "1b", 0.2897, 0.5, 0.7445], ["Zr", "1a", 0.5175, 0, 0.5137], ["Zr", "1a", 0.9919, 0, 0.4936], ["Zr", "1b", 0.7464, 0.5, 0.219], ["Al", "1a", 0.4998, 0, 0.0111], ["Al", "1b", 0.2453, 0.5, 0.2446], ["Al", "1b", 0.7979, 0.5, 0.7194]]}}, "values": {"formation_energy_eV_per_atom": -0.347, "energy_above_hull_meV_per_atom": 98, "cohesive_energy_eV_per_atom": 4.83, "band_gap_eV": 0.0, "states_at_fermi_level_per_eV_per_atom": 0.6, "unenhanced_sommerfeld_coefficient_mJ_per_K2_per_mol_of_atoms": 1.41, "density_g_per_cm3": 4.5, "volume_Å3_per_atom": 20.5, "magnetic_order": "antiferromagnetic", "kind_of_order_is_decided_in_this_method": true, "net_moment_μB_per_formula_unit": 0.0, "dimensions_of_bonding": 3, "is_polar": true, "nearest_neighbours_Å": {"Zr–Al": 2.88, "Zr–Zr": 2.89, "Sc–Al": 2.9}, "neighbours": {"Sc1": "6 Al (2 at 2.90, 1 at 2.97 and 3 at 2.98 Å), 6 Zr at 2.99 to 3.65 Å and 2 Sc at 3.43 Å", "Sc2": "6 Al at 2.90 to 3.16 Å, 6 Zr at 3.11 to 3.67 Å and 2 Sc at 3.43 Å", "Zr1": "4 Zr (1 at 2.89, 1 at 3.05 and 2 at 3.34 Å), 6 Al at 3.00 to 3.05 Å and 4 Sc (1 at 3.32, 2 at 3.46 and 1 at 3.51 Å)", "Zr2": "4 Zr (1 at 2.89, 2 at 3.00 and 1 at 3.05 Å), 4 Sc (1 at 2.99, 1 at 3.05 and 2 at 3.11 Å) and 5 Al (1 at 3.23, 2 at 3.29 and 2 at 3.37 Å)", "Zr3": "6 Al at 2.88 to 3.14 Å, 4 Zr (2 at 3.00 and 2 at 3.34 Å) and 4 Sc (1 at 3.18, 2 at 3.65 and 1 at 3.67 Å)", "Al1": "5 Zr at 2.88 to 3.23 Å and 4 Sc (2 at 2.96, 1 at 2.97 and 1 at 2.98 Å)", "Al2 and Al3": "4 Sc at 2.90 to 3.16 Å, 6 Zr at 2.91 to 3.37 Å and 1 Al at 3.25 Å"}, "lowest_mixture_of_other_formulas": [{"formula": "Zr4Al3", "space_group": "P6/mmm", "share_of_atoms": 0.656, "formation_energy_eV_per_atom": -0.512, "structure_is_from": "the Materials Project"}, {"formula": "Sc3Al", "space_group": "P6_3/mmc", "share_of_atoms": 0.25, "formation_energy_eV_per_atom": -0.295, "structure_is_from": "the Materials Project"}, {"formula": "Sc2Al", "space_group": "P6_3/mmc", "share_of_atoms": 0.094, "formation_energy_eV_per_atom": -0.376, "structure_is_from": "the Materials Project"}], "energy_above_that_mixture_meV_per_atom": 98}, "notes_on_the_results": {"notes": ["DFT reaches this structure both by itself and after a learned potential has taken the relaxation's first steps. No distortion of lower symmetry was looked for, except any that an order of spins or orbitals brings, so the crystal may be unstable against one."]}, "run_times": {"relaxation_and_ground_state": ["The learned potential PET-MAD, first guess at the structure, which DFT may not use (8 atoms): 13 s on 4 vCPUs (AMD EPYC).", "r²SCAN single point, 3 runs (8 atoms): from 20 s (60 k-points, spin-polarised) to 45 s (256 k-points, light settings) on 4 vCPUs (Intel Xeon), summing to 90 s.", "r²SCAN single point, 16 runs (spin-polarised): from 12 s (8 atoms, 256 k-points, light settings) to 1.9 min (16 atoms, 280 k-points) on 16 vCPUs, summing to 11 min.", "r²SCAN relaxation, 4 runs (spin-polarised): from 25 s (8 atoms, 90 k-points, 8 steps) to 2.9 min (8 atoms, 240 k-points, 10 steps) on 16 vCPUs, summing to 4.9 min.", "r²SCAN single point, 2 runs (16 atoms, spin-polarised, light settings): 40 s (144 k-points) and 44 s (128 k-points) on 16 vCPUs (AMD EPYC).", "r²SCAN single point with band energies (16 atoms, 280 k-points, bands at 213 k-points, spin-polarised): 51 s on 16 vCPUs (AMD EPYC).", "Together these used 5.0 vCPU-hours."]}}